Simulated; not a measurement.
{"formula": "Sc4MgPd5", "space_group": "P4/mmm", "property": "pair of antisites", "of": {"defect": "Mg and Sc on each other's sites", "charge": 0}, "method": {"name": "r²SCAN supercell, relaxed in a fixed cell", "program": "dft", "known_error": "It wasn't checked against measurement; in our tests larger cells changed it by up to 0.52 eV, and may change it by more where the two atoms aren't neighbours or leave their sites."}, "notes": ["Two nearby atoms of unlike elements, from among Mg, Pd and Sc, were exchanged in a supercell of 80 atoms that repeats every 9.3 Å, and all atoms were relaxed in the fixed cell.", "An element's sites are numbered in the order in which the structure lists them."], "values": {"energy_to_exchange_two_nearby_atoms_eV": 0.05}, "structure": {"cell": {"a": 3.279, "c": 16.243}, "sites": [["Sc", "2g", 0, 0, 0.1939], ["Sc", "2g", 0, 0, 0.3978], ["Mg", "1a", 0, 0, 0], ["Pd", "1d", 0.5, 0.5, 0.5], ["Pd", "2h", 0.5, 0.5, 0.0962], ["Pd", "2h", 0.5, 0.5, 0.2954]], "relaxed_in": "r²SCAN", "starting_structure": "a calculated one from the Alexandria database"}, "ground_state": {"method": "r²SCAN", "program": "dft", "energy_above_hull_meV_per_atom": 0, "magnetic_order": "none"}, "notes_on_the_results": {"notes": ["The cheapest pair is Mg–Sc2 (6.46 Å), whose exchange takes 0.05 eV.", "The mean distance to the atoms that were nearest to each site goes from 2.80 to 2.79 Å with Sc on Mg's site (8 Pd) and from 2.85 to 2.90 Å with Mg on Sc2's site (8 Pd).", "A learned potential (PET-OMat) gave DFT its first guesses, and found no other low minimum by pushing the atoms around this pair, leaving aside any in which it goes back. Also relaxed: Mg–Sc2 (7.25 Å), 0.02 eV higher; Mg–Sc1 (3.15 Å), 0.09 eV higher. Further pairs were relaxed only with that potential, which puts Mg–Pd2 (2.80 Å), Mg–Pd3 (5.33 Å), Pd2–Sc1 (2.81 Å) and 5 more higher, though it can misrank them."]}, "run_times": {"this_property": ["The learned potential PET-OMat, relaxations of a supercell with an antisite pair (80 atoms, 11 defect positions): 38 s on 16 vCPUs (Intel Xeon).", "r²SCAN relaxation in a fixed cell, 4 runs (80 atoms, 18 k-points): from 68 s (4 steps) to 78 s (3 steps) on 16 vCPUs (AMD EPYC), summing to 4.8 min.", "r²SCAN single point, 9 runs (80 atoms): from 1.8 min (18 k-points, spin-polarised) to 3.8 min (100 k-points) on 16 vCPUs (AMD EPYC), summing to 22 min.", "r²SCAN single point, 2 runs (10 atoms): 21 s (144 k-points) and 23 s (800 k-points) on 4 vCPUs.", "Together these used 7.3 vCPU-hours.", "Its runs, timed or not, include those on the perfect crystal."]}}